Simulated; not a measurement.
{"formula": "AgPO3", "space_group": "P2_1/c", "property": "elastic stiffness", "method": {"name": "r²SCAN, from the stresses under strains of about 1% with the atoms relaxed, at 0 K", "program": "dft", "known_error": "In our tests of r²SCAN on semiconductors and insulators without moments, the bulk modulus was typically 6% from the measured one (167 crystals), and the shear modulus 4%, mostly too high (57)."}, "notes": ["The constants are the independent ones, in Voigt's notation, with x along a and y in the plane of a and b.", "The first three moduli are a polycrystal's, as Hill's means of Reuss's and Voigt's bounds, and they give the sound speeds and the Debye temperature. The hydrostatic bulk modulus is a single crystal's, in the limit of zero pressure. The minimum conductivity is Cahill's estimate of what vibrations alone would carry in the same solid fully disordered, at high temperature, and isn't the crystal's.", "An elastically stable crystal can still have unstable vibrations.", "The remaining notes are on the crystal's structure and ground state.", "A crystal with this formula and space group has been made, but this one began from another, predicted structure, and needn't have the same arrangement of atoms.", "r²SCAN puts Cu's and Ag's filled d levels too high, so such a compound's gap is typically 0.8 to 1.5 eV too narrow, and can close."], "caution": "The crystal's structure or ground state is in some doubt; see the notes after the results.", "structure": {"cell": {"a": 5.825, "b": 4.278, "c": 11.272, "beta": 109.72}, "sites": [["Ag", "4e", 0.1685, 0.139, 0.4222], ["P", "4e", 0.3563, 0.6277, 0.6709], ["O", "4e", 0.1174, 0.4928, 0.6679], ["O", "4e", 0.4335, 0.6309, 0.2868], ["O", "4e", 0.3842, 0.7256, 0.0565]], "relaxed_in": "r²SCAN", "starting_structure": "a calculated one from the Alexandria database"}, "values": {"bulk_modulus_GPa": 24.4, "shear_modulus_GPa": 14.7, "young_modulus_GPa": 36.7, "poisson_ratio": 0.25, "elastically_stable": true, "elastic_constants_GPa": {"C11": 45.0, "C12": 9.4, "C13": 26.2, "C22": 47.9, "C23": 14.5, "C33": 35.1, "C44": 25.4, "C55": 19.7, "C66": 12.0, "C15": 6.6, "C25": 3.6, "C35": 8.0, "C46": -1.3}, "density_g_per_cm3": 4.69, "hydrostatic_bulk_modulus_GPa": 23.4, "bulk_modulus_bounds_GPa": [23.4, 25.4], "shear_modulus_bounds_GPa": [12.8, 16.6], "universal_anisotropy_index": 1.6, "bulk_over_shear_modulus": 1.66, "young_moduli_along_x_y_z_GPa": [25.4, 41.8, 17.3], "linear_compressibilities_along_x_y_z_per_TPa": [11.1, 14.5, 17.3], "longitudinal_sound_speed_km_per_s": 3.06, "transverse_sound_speed_km_per_s": 1.77, "mean_sound_speed_km_per_s": 1.96, "debye_temperature_K": 247, "minimum_lattice_thermal_conductivity_W_per_m_K": 0.66}, "ground_state": {"method": "r²SCAN", "program": "dft", "energy_above_hull_meV_per_atom": 14, "magnetic_order": "none"}, "notes_on_the_results": {"notes": ["The remaining notes are on the crystal's structure and ground state.", "The crystal's relaxation moved far from the starting structure.", "The crystal lies 14 meV per atom above another structure of this formula, a measured one (COD 2229539) in space group P2_1/c too but with its atoms arranged differently."]}, "run_times": {"this_property": ["r²SCAN relaxation in a fixed cell for the elastic constants, 9 runs (20 atoms, 80 k-points): from 10 s (1 step) to 35 s (8 steps) on 16 vCPUs (AMD EPYC), summing to 3.6 min."]}}